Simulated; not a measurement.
{"formula": "TlMnCl3", "space_group": "Pm-3m", "property": "the elastic constants, and the bulk, shear and Young's moduli", "method": {"name": "small strains, starting from the crystal as relaxed in rev-vdW-DF2", "program": "VASP 6.6.1", "run_in": "rev-vdW-DF2", "as_run": ["VASP strained the relaxed crystal, in rev-vdW-DF2."], "in_general": "The cell is strained slightly along each independent direction, its atoms are relaxed, and the elastic constants are read from the stresses, in the ground state's own method and magnetic order. The moduli are Hill's means for a dense polycrystal at 0 K. They say how a perfect crystal gives at first, and nothing of when it yields or breaks. Our DFT code, VASP or ABINIT gives the forces and stresses, and our own scripts fit the constants to them. Outside our DFT code they also relax the atoms, and they correct VASP's stress for its cutoff."}, "notes": ["VASP strained the relaxed crystal, in rev-vdW-DF2."], "structure": {"cell": {"a": 4.97}, "sites": [["Tl", "1a", 0, 0, 0], ["Mn", "1b", 0.5, 0.5, 0.5], ["Cl", "3c", 0, 0.5, 0.5]], "relaxed_in": "rev-vdW-DF2", "starting_structure": "a calculated one from the Materials Project"}, "values": {"bulk_modulus_in_GPa": 38, "shear_modulus_in_GPa": 19, "Young's_modulus_in_GPa": 48}, "notes_on_the_results": {"notes": ["Elastic constants in GPa (atoms relaxed under strains of about 1%): C₁₁ = 65.4, C₁₂ = 24.9, C₄₄ = 17.7.", "A polycrystal, by Hill's mean: bulk modulus 38.4 GPa, shear modulus 18.7 GPa, Young's modulus 48.3 GPa, Poisson's ratio 0.29."]}, "run_times": {"this_calculation": ["The learned potential PET-OMat, finite-difference Hessian to precondition DFT's relaxation, 3 runs (10 atoms): 1 s each on 4 vCPUs (AMD EPYC), summing to 3 s.", "VASP, rev-vdW-DF2 relaxation in a fixed cell for the elastic constants, 3 runs (10 atoms, 4×4×4 k-mesh, spin-polarised, 1 step): 86 s to 2.8 min each on 16 vCPUs (AMD EPYC), summing to 6.1 min.", "Together these used 98 vCPU-minutes."]}}